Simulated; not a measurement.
{"formula": "Sr3(PO4)2", "space_group": "R-3m", "property": "infrared spectrum", "method": {"name": "r²SCAN, from the harmonic vibrations at Γ and the Born charges", "program": "dft", "known_error": "In our tests of r²SCAN on 200 measured infrared and Raman lines of 41 crystals, half of the frequencies were within 1.6% and nine in ten within 7%, soft ones worst, but no intensity was compared with a measurement."}, "notes": ["By symmetry, the optical modes are 5A1g + 6Eg, seen in Raman spectra alone; 5A2u + 6Eu, seen in infrared spectra alone; and A1u + A2g, seen in neither.", "The lines are at their harmonic, transverse frequencies. Stability away from Γ wasn't calculated. Only some are described one by one, mostly the strongest. Intensities are areas, averaged over directions and for a mole of the formula as it's written. A relative one has the largest as 100, and is null where symmetry forbids the line. Brackets give the direction of the field that is absorbed. Only the main shares of the kinetic energy are given. A line with no motion named may still stretch bonds.", "The remaining notes are on the crystal's structure and ground state.", "The gap in r²SCAN is typically 20 to 30% too narrow, by our tests."], "values": {"infrared_active_lines": 11, "strongest_line_cm-1": 1005, "its_intensity_km_per_mol": 3342, "total_intensity_km_per_mol": 7939, "highest_polar_longitudinal_frequency_cm-1": 1154, "lines": [{"frequency_cm-1": 65, "symmetry": "Eu (⊥ c)", "relative_intensity": 7, "raman_active": false, "kinetic_energy": "Sr 65%, O 33%"}, {"frequency_cm-1": 131, "symmetry": "Eu (⊥ c)", "relative_intensity": 22, "raman_active": false, "kinetic_energy": "Sr 60%, O 31%"}, {"frequency_cm-1": 204, "symmetry": "A2u (∥ c)", "relative_intensity": 17, "raman_active": false, "kinetic_energy": "Sr 42%, O 39%, P 19%", "motion": "shifts PO₄ groups"}, {"frequency_cm-1": 217, "symmetry": "Eu (⊥ c)", "relative_intensity": 10, "raman_active": false, "kinetic_energy": "O 81%, Sr 17%", "motion": "turns PO₄ groups"}, {"frequency_cm-1": 553, "symmetry": "Eu (⊥ c)", "relative_intensity": 14, "raman_active": false, "kinetic_energy": "O 73%, P 27%", "motion": "bends PO₄ groups"}, {"frequency_cm-1": 555, "symmetry": "A2u (∥ c)", "relative_intensity": 11, "raman_active": false, "kinetic_energy": "O 73%, P 27%", "motion": "bends PO₄ groups"}, {"frequency_cm-1": 946, "symmetry": "A2u (∥ c)", "relative_intensity": 2, "raman_active": false, "kinetic_energy": "O 98%", "motion": "stretches P–O symmetrically"}, {"frequency_cm-1": 1005, "symmetry": "Eu (⊥ c)", "relative_intensity": 100, "raman_active": false, "kinetic_energy": "O 55%, P 45%", "motion": "stretches P–O antisymmetrically"}, {"frequency_cm-1": 1064, "symmetry": "A2u (∥ c)", "relative_intensity": 53, "raman_active": false, "kinetic_energy": "O 62%, P 38%", "motion": "stretches P–O antisymmetrically"}, {"frequency_cm-1": 1070, "symmetry": "A1g", "relative_intensity": null, "raman_active": true, "kinetic_energy": "O 55%, P 45%", "motion": "stretches P–O antisymmetrically"}], "all_absorbing_lines_cm-1": [65, 131, 190, 204, 217, 440, 553, 555, 946, 1005, 1064], "their_relative_intensities": [7, 22, 1, 17, 10, 0, 14, 11, 2, 100, 53]}, "structure": {"cell": {"a": 5.391, "c": 19.822}, "sites": [["Sr", "3a", 0, 0, 0], ["Sr", "6c", 0, 0, 0.2066], ["P", "6c", 0, 0, 0.4067], ["O", "6c", 0, 0, 0.3294], ["O", "18h", 0.156, 0.844, 0.5668]], "relaxed_in": "r²SCAN", "starting_structure": "a measured one from the Crystallography Open Database"}, "measured": ["The measured highest Raman-active phonon that isn't an LO mode is 1071 cm⁻¹, at room temperature, by Raman spectroscopy, on a powder (Zhai et al., Solid State Communications, 2011).", "A measured frequency includes anharmonicity, which a harmonic one leaves out, and a mode that the measurement doesn't see can lie higher."], "ground_state": {"method": "r²SCAN", "program": "dft", "energy_above_hull_meV_per_atom": 0, "magnetic_order": "none"}, "notes_on_the_results": {"notes": ["The Born charges, as means over directions and each element's atoms, are 2.61 for Sr, 3.33 for P and −1.81 for O."]}, "run_times": {"this_property": ["r²SCAN DFPT Γ-point phonons, permittivity and Born charges with their ground state (13 atoms, 108 k-points): 92 s on 16 vCPUs (AMD EPYC)."]}}